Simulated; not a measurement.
{"fragment": "N", "formula": "N", "covered_by": "Si*, 19 in the cell, or 16.9 a nm²", "face": "Mo(110)", "about": "Part of a network of reactions for the thermal atomic layer deposition of Mo on itself. The slab was cut from the crystal at rev-vdW-DF2's lattice (a = 3.149 Å), and is 6.7 Å thick, with its lowest 50% of atoms held. In rev-vdW-DF2's tests of this slab with Cl, CO and an adatom, a finer k-mesh than the energies' moved an energy of adsorption by up to 0.03 eV (1.5%), a wider cell (where the site was the same) by 0.02 eV (0.8%), and more held layers by 0.02 eV (0.9%), where the percentages are of those energies' mean size. ", "method": "Plane-wave PAW DFT in our DFT code. rev-vdW-DF2 made the structures and vibrations, from starts that learned potentials proposed, and r²SCAN+rVV10, optB88-vdW and RPBE are single points on those structures. optB88-vdW is close kin to rev-vdW-DF2, so their agreement shows little. RPBE has no dispersion, so it binds large fragments too weakly, to the slab and to each other. A star marks what is adsorbed. Energies are electronic, with no zero-point energy unless they say so. PET-MAD ran with D3 dispersion. The slab is Mo64, with its lowest 32 atoms held, in a cell of 1.12 nm² by 22.5 Å, with a dipole correction. Its k-mesh is 2×2 shifted for structures and 3×3 for energies, which are extrapolated from a Gaussian smearing of 0.2 eV. Each energy had a search for lower electronic states. rev-vdW-DF2's also tested for a magnet, and the other methods have spin only where it found one. In a bond or a structure the slab's atoms are marked (s) and the layer's (l), and z is from the slab's highest atom under the layer alone. Atoms count as bonded within 1.22 times the sum of their covalent radii plus 0.1 Å, and hollows of different stacking aren't told apart. Wavenumbers are with the slab held still, so by the reduced mass the stretch of a bond to one of its atoms is too low, by up to about half where that atom is much the lighter. The layer is held still too, so the stretch of a heavy atom's bond to one of its light atoms can be several times too low. The layer serves as the surface. Its atoms stay near their places in the lowest arrangement found in which all touch the slab, and none of the slab's moves by over about 1.8 Å. Each energy is taken against that layer alone. Whatever the equation names is added to the whole layer. Whether such a layer would form, or last at a process's temperature, isn't tested here.", "the_layer_alone_in_rev-vdW-DF2": {"copies_by_their_bonds": {"Si to 3 Mo": 14, "no bond to the slab": 2, "Si to 4 Mo": 2, "Si to 1 Mo": 1}, "contacts_of_bonding_length_between_copies": {"Si–Si": 34}}, "known_errors": ["Against 9 binding energies of H, O and small molecules on Ru, Rh and Ir, derived from measurements, the mean absolute error was 0.33 eV (29% of the mean size) in rev-vdW-DF2, 0.49 (43%) in r²SCAN+rVV10, 0.33 (29%) in optB88-vdW and 0.29 (25%) in RPBE. In rev-vdW-DF2, all of them were too strong. RPBE's error is mostly that of NH₃ and two alkanes, which it binds too weakly or not at all. In rev-vdW-DF2, 7 differences between them of over 0.2 eV (0.61 on average) were 25% off, and 100% had the right sign. So rev-vdW-DF2 missed our pass mark (0.2 eV and 25%, with differences under 50% off and 85% right in sign). Trends between faces are barely tested. No measured case had a halogen, a precursor or a large ligand, or was on Mo or a compound.", "That check is of clean faces. Among spectators only two values were checked, water's binding among O on Ru and CO's barrier to burning among O on Rh (with 0.44 of a layer, against the measured 0.5), and the mean absolute error was 0.18 eV (20% of the mean size) in rev-vdW-DF2, 0.33 (37%) in r²SCAN+rVV10, 0.18 (21%) in optB88-vdW and 0.27 (30%) in RPBE. These are too few for a pass.", "A lower arrangement may exist. A fragment that is no step's reactant has seldom had such a start.", "Of 161 random states and tops on covered faces, a search twice as long from another seed found one lower by over 0.1 eV for 29 (18%), by 1.12 eV at most, and only a higher one for 25. It found one for 1 of the 2 that had none.", "In 14 random cases with no spin in the narrower cells, VASP's r²SCAN+rVV10 gave the saddles' heights over their two ends within 0.008 eV of this program's on average (1.0% of their mean size), and 0.04 eV at worst."], "search": "The learned potential PET-MAD relaxed 32 starts. Another learned potential relaxed the lowest again, with more starts. DFT relaxed 3 of the proposed structures.", "reaction": "NH3(g) → N* + 1.5 H2(g)", "its_energy_eV": {"covered": {"rev-vdW-DF2": 0.01, "r²SCAN+rVV10": 0.05, "optB88-vdW": -0.15, "RPBE": 0.41, "range": "0.56 eV, 361% of their mean size (0.20 eV without RPBE)", "signs": "differ"}, "clean": {"rev-vdW-DF2": -0.95, "r²SCAN+rVV10": -0.95, "optB88-vdW": -1.01, "RPBE": -0.59}}, "rise_from_the_clean_face_eV": {"rev-vdW-DF2": 0.96, "r²SCAN+rVV10": 1.0, "optB88-vdW": 0.86, "RPBE": 0.99, "range": "0.14 eV, 15% of their mean size (0.14 eV without RPBE)", "signs": "agree"}, "in_rev-vdW-DF2": {"bonded": "N to 3 Si", "bonded_on_the_clean_face": "N to 3 Mo", "bonds_to_the_slab_Å": {"N1–Si(l)": [1.75, 1.79, 1.82]}, "bader_charge_e": -2.26, "work_function_eV": {"the_layer_alone": 4.85, "with_it": 4.97}, "wavenumbers_cm-1": "512 534 634", "structure_Å": "N1 0.00 0.00 2.84; Si(l) -0.91 1.17 1.91; Si(l) 1.57 0.23 1.93; Si(l) -0.34 -1.55 1.99"}, "run_times": ["a search for a fragment's layers with the learned potential PET-MAD (89 atoms): 1,412 s on 16 vCPUs (AMD EPYC).", "anneals by molecular dynamics, and relaxations with a learned potential, and not DFT (83 atoms): 107 s on one shared H100.", "relaxations with a learned potential, and not DFT, 2 runs (83 to 84 atoms): 2 to 8 s each on one shared H100.", "rev-vdW-DF2 relaxation of a slab in our DFT code, 8 runs (83 to 84 atoms): 49 to 193 s each on 16 vCPUs (AMD EPYC, Intel Xeon).", "rev-vdW-DF2 single point on a slab in our DFT code, with a search for lower electronic states, 3 runs (83 to 84 atoms): 22 to 555 s each on 16 vCPUs (AMD EPYC, Intel Xeon).", "a search for a fragment's poses with the learned potential PET-MAD (84 atoms): 61 s on 16 vCPUs (Intel Xeon).", "r²SCAN+rVV10 single point on a slab in our DFT code, with a search for lower electronic states, 2 runs (83 to 84 atoms): 120 to 417 s each on 16 vCPUs (AMD EPYC, Intel Xeon).", "optB88-vdW single point on a slab in our DFT code, with a search for lower electronic states, 2 runs (83 to 84 atoms): 52 to 181 s each on 16 vCPUs (AMD EPYC, Intel Xeon).", "RPBE single point on a slab in our DFT code, with a search for lower electronic states, 2 runs (83 to 84 atoms): 35 to 51 s each on 16 vCPUs (AMD EPYC).", "rev-vdW-DF2 force constants of an adsorbate by finite differences in our DFT code (84 atoms): 96 s on 16 vCPUs (AMD EPYC)."]}